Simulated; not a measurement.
{"series": "A dangling bond takes a halogen from a molecule (the etchant: Cl₂; the atom's end groups: none; the atom's bonds to the solid: 3)", "what_changes": "the surface and its site", "about": "These values are gathered from the members' own records, and the series may have further members that aren't given here. A pair of members is compared in the methods that have both. The methods disagree on it if two put it in opposite orders, each by more than any stated margin, and it's otherwise too close to tell if one is within that margin. Signs are counted likewise. A percentage is null where the mean size is within the margin. Agreement between methods doesn't show that they're right.", "quantities": [{"quantity": "the adsorption energy, in eV", "methods_and_checks": ["Plane-wave PAW DFT on slabs in the DFT code, with no zero-point terms. A learned potential proposed the structures, r²SCAN+rVV10 converged them, and any other method is a single point on those. For five abstractions of H from silanes and germane by H or Br atoms in the gas, whose measured activation energies are 0.03 to 0.22 eV, r²SCAN+rVV10 and HSE06-D3(BJ) gave no barrier, and CCSD(T) on r²SCAN+rVV10's paths was 67% too low, so all missed our mark. RPBE has no dispersion term, so can put a state that dispersion binds, as it does a large adsorbed molecule, far too high. The methods' agreement is therefore also counted without it."], "members": [{"member": "Si(100)-(2×1), with one F on each dimer atom; site 1; (*Si)₂(*SiF)Si", "note": "Its own record lists a doubt.", "r²SCAN+rVV10": -0.3, "HSE06-D3(BJ)": -0.33, "rev-vdW-DF2": -0.28, "RPBE": 0.1}, {"member": "Si(111), with one F on each top Si atom; site 1; (*Si)₃Si", "note": "Its own record lists a doubt. Its path starts with one bond already parted, for which no saddle was located. One of its states has partly filled levels, and so no true spin state.", "r²SCAN+rVV10": -0.31, "HSE06-D3(BJ)": -0.32, "rev-vdW-DF2": -0.28, "RPBE": 0.18}], "agreement": {"margin": 0.03, "all methods but RPBE": {"on_each_member's_sign": {"agree": 2, "disagree": 0}, "on_each_pair's_order": {"agree": 0, "disagree": 0, "too_close_to_tell": 1}}, "all methods": {"on_each_member's_sign": {"agree": 0, "disagree": 2}, "on_each_pair's_order": {"agree": 0, "disagree": 0, "too_close_to_tell": 1}}, "HSE06-D3(BJ) against r²SCAN+rVV10": {"on_each_member's_sign": {"agree": 2, "disagree": 0}, "on_each_pair's_order": {"agree": 0, "disagree": 0, "too_close_to_tell": 1}, "mean_difference": -0.02, "mean_absolute_difference_as_percent_of_the_mean_size": 6.6, "mean_absolute_difference_in_changes_between_members_as_percent_of_their_mean_size": null}, "rev-vdW-DF2 against r²SCAN+rVV10": {"on_each_member's_sign": {"agree": 2, "disagree": 0}, "on_each_pair's_order": {"agree": 0, "disagree": 0, "too_close_to_tell": 1}, "mean_difference": 0.025, "mean_absolute_difference_as_percent_of_the_mean_size": 8.2, "mean_absolute_difference_in_changes_between_members_as_percent_of_their_mean_size": null}, "RPBE against r²SCAN+rVV10": {"on_each_member's_sign": {"agree": 0, "disagree": 2}, "on_each_pair's_order": {"agree": 0, "disagree": 0, "too_close_to_tell": 1}, "mean_difference": 0.445, "mean_absolute_difference_as_percent_of_the_mean_size": 145.9, "mean_absolute_difference_in_changes_between_members_as_percent_of_their_mean_size": null}}}, {"quantity": "the reaction energy, in eV", "methods_and_checks": ["Plane-wave PAW DFT on slabs in the DFT code, with no zero-point terms. A learned potential proposed the structures, r²SCAN+rVV10 converged them, and any other method is a single point on those. For five abstractions of H from silanes and germane by H or Br atoms in the gas, whose measured activation energies are 0.03 to 0.22 eV, r²SCAN+rVV10 and HSE06-D3(BJ) gave no barrier, and CCSD(T) on r²SCAN+rVV10's paths was 67% too low, so all missed our mark. RPBE has no dispersion term, so can put a state that dispersion binds, as it does a large adsorbed molecule, far too high. The methods' agreement is therefore also counted without it."], "members": [{"member": "Si(100)-(2×1), with one F on each dimer atom; site 1; (*Si)₂(*SiF)Si", "note": "Its own record lists a doubt.", "r²SCAN+rVV10": -1.58, "HSE06-D3(BJ)": -1.56, "rev-vdW-DF2": -1.35, "RPBE": -1.23}, {"member": "Si(111), with one F on each top Si atom; site 1; (*Si)₃Si", "note": "Its own record lists a doubt. One of its states has partly filled levels, and so no true spin state.", "r²SCAN+rVV10": -1.61, "HSE06-D3(BJ)": -1.58, "rev-vdW-DF2": -1.39, "RPBE": -1.22}], "agreement": {"margin": 0.03, "all methods but RPBE": {"on_each_member's_sign": {"agree": 2, "disagree": 0}, "on_each_pair's_order": {"agree": 0, "disagree": 0, "too_close_to_tell": 1}}, "all methods": {"on_each_member's_sign": {"agree": 2, "disagree": 0}, "on_each_pair's_order": {"agree": 0, "disagree": 0, "too_close_to_tell": 1}}, "HSE06-D3(BJ) against r²SCAN+rVV10": {"on_each_member's_sign": {"agree": 2, "disagree": 0}, "on_each_pair's_order": {"agree": 0, "disagree": 0, "too_close_to_tell": 1}, "mean_difference": 0.025, "mean_absolute_difference_as_percent_of_the_mean_size": 1.6, "mean_absolute_difference_in_changes_between_members_as_percent_of_their_mean_size": 33.3}, "rev-vdW-DF2 against r²SCAN+rVV10": {"on_each_member's_sign": {"agree": 2, "disagree": 0}, "on_each_pair's_order": {"agree": 0, "disagree": 0, "too_close_to_tell": 1}, "mean_difference": 0.225, "mean_absolute_difference_as_percent_of_the_mean_size": 14.1, "mean_absolute_difference_in_changes_between_members_as_percent_of_their_mean_size": 33.3}, "RPBE against r²SCAN+rVV10": {"on_each_member's_sign": {"agree": 2, "disagree": 0}, "on_each_pair's_order": {"agree": 0, "disagree": 0, "too_close_to_tell": 1}, "mean_difference": 0.37, "mean_absolute_difference_as_percent_of_the_mean_size": 23.2, "mean_absolute_difference_in_changes_between_members_as_percent_of_their_mean_size": 133.3}}}]}